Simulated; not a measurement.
{"formula": "ZnMnSiO4", "space_group": "Cmcm", "property": "band gap and magnetic moments under pressure", "method": {"name": "r²SCAN+U (U = 1.7 eV on Mn), from cells of slightly less and more volume with the shape and atoms relaxed, at 0 K", "program": "dft", "known_error": "In our tests of r²SCAN on nine mostly stiff crystals without moments, the gap's dE/d ln V was on average 1.0 eV from the measured one and its dE/dP 7 meV per GPa, though a soft crystal's error per GPa can be many times that, and those tests say nothing of a magnet's slopes."}, "notes": ["The remaining notes are on the crystal's structure and ground state.", "In our tests on oxides of divalent Mn or Ni, the gap in r²SCAN with a U was mostly too narrow, by up to 1.8 eV.", "r²SCAN+U can choose the wrong magnetic order, or give one to a crystal that really has none."], "structure": {"cell": {"a": 5.738, "b": 8.728, "c": 6.126}, "sites": [["Zn", "4c", 0, 0.3364, 0.25], ["Mn", "4a", 0, 0, 0], ["Si", "4c", 0, 0.6446, 0.25], ["O", "8f", 0, 0.2467, 0.5349], ["O", "8g", 0.2237, 0.5247, 0.25]], "relaxed_in": "r²SCAN+U (U = 1.7 eV on Mn)", "starting_structure": "a calculated one from the Alexandria database"}, "values": {"gap_slope_with_pressure_meV_per_GPa": -13.9, "gap_slope_with_log_volume_eV": 2.08, "least_direct_gap_slope_with_log_volume_eV": 2.33, "log_moment_slope_with_log_volume": 0.07, "hydrostatic_bulk_modulus_GPa": 150}, "ground_state": {"method": "r²SCAN+U", "program": "dft", "energy_above_hull_meV_per_atom": 28, "band_gap_eV": 2.29, "magnetic_order": "antiferromagnetic"}, "notes_on_the_results": {"notes": ["With 2% less and more volume (steps of 0.02 in ln V), and the shape and atoms relaxed, in the same magnetic order, the pressure changes by +3.13 and −2.86 GPa, which is a bulk modulus of 150 GPa. Each 1% of volume changes a by 0.47%, b by 0.31% and c by 0.23%.", "The r²SCAN+U gap changes by −44 meV when squeezed and by +39 meV when stretched, so dE/d ln V is 2.08 eV and dE/dP is −13.9 meV per GPa.", "The least direct gap changes by −49 meV when squeezed and by +44 meV when stretched, so its dE/d ln V is 2.33 eV and its dE/dP is −15.5 meV per GPa.", "The integral of the spin density's size, which is 0.70 μB per atom, changes by −0.14% when squeezed and by +0.13% when stretched, so d ln m/d ln V is 0.07."]}, "run_times": {"this_property": ["r²SCAN+U relaxation in a fixed cell, 6 runs (14 atoms, 294 k-points, spin-polarised): from 17 s (1 step) to 33 s (4 steps) on 16 vCPUs (AMD EPYC), summing to 2.3 min.", "r²SCAN+U single point with band energies, 3 runs (14 atoms, 294 k-points, bands at 43 k-points, spin-polarised): 14 to 15 s each on 16 vCPUs (AMD EPYC), summing to 43 s.", "Together these used 48 vCPU-minutes."]}}